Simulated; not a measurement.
{"property": "formation energy and charge levels of a defect in a 2D semiconductor or insulator", "host": "monolayer SnS₂ (1T)", "formula": "SnS2", "defect": "an interstitial of Pd inside the layer", "symbol": "Pd_i", "series": ["Interstitials in monolayer SnS₂, with what is put in changing", "Monolayers with Pd as an interstitial, with the host changing"], "method": "Plane-wave PAW DFT in our DFT code, on a free-standing monolayer that repeats only in its plane, with no symmetry and no vibrations. r²SCAN+rVV10 made 93 rough relaxations in a cell of 36 sites at one k-point, from different sites, remade bonds, random moves and net spins, and from the lowest neutral shapes among 120 relaxations in a learned potential. The search had no starts from the learned potential PET-MAD. In 3,051 other cases its starts gave a neutral form over 0.1 eV (4% of a typical gap) below the other first starts' in 1.0%, and such a form of another defect in 2.4%. That test covered only neutral states. r²SCAN+rVV10 relaxed the lowest few at each charge in the main cell of 108 sites at Γ, and HSE06, which has no dispersion here, relaxed the lowest few of those, and each charge's shape at the next. r²SCAN+rVV10 also tried HSE06's lowest. rev-vdW-DF2 relaxed only r²SCAN+rVV10's lowest, or failing that HSE06's. Each of these three functionals has its own lattice, which is held. Forces were brought under 0.025 eV/Å. The charges from −2 to +2 were tried. The screened hybrid is a single point on HSE06's structure. It is r²SCAN with a share of exact exchange that follows the sheet's calculated screening, from 13% at short range to 100% at long range. Spin–orbit coupling is only in the values that name it, which are single points with any moment along the normal. Each listed charge's lowest state in the main cell was tested by our DFT code's search for lower electronic states. A charged cell is corrected to a lone defect by our own form of the dielectric-slab correction (after Komsa and others, Phys. Rev. X 4, 031044), with r²SCAN+rVV10's static polarisabilities and the far atoms' potentials.", "lab_check_and_known_error": "This kind missed its lab check for levels, sites and ionisation energies, and passed it for the type of doping. The levels were measured by tunnelling in Mo and W dichalcogenides on substrates, while these sheets are free, and are themselves uncertain by 0.1 to 0.35 eV. With spin–orbit shifts added, HSE06's one-electron levels missed 21 measured depths by 0.30 eV on average (14% of the gap, against a mark of 10%), mostly by being shallower, and ordered 87% of clearly different pairs rightly. Its charge transition levels missed 12 by 0.29 eV (15%), the screened hybrid's by 0.27 (14%), and both ordered only 55% rightly. HSE06 had the measured type of doping in 24 of 26 cases, and the site, shape or spin in 10 of 14, some of them measured on thicker crystals, and two hosts' ionisation energies missed by 3% on average. Before doubtful measurements were set aside those were 25 of 29, 10 of 15 and, for three hosts, 6%. No formation energy was checked against a measurement. In r²SCAN+rVV10, and mostly in Mo and W dichalcogenides, a cell about twice as large moved formation energies and levels by 0.02 eV on average (under 1% of the mean energy or gap), though a shallow carrier's can move by 0.2. In that functional VASP repeated 49 formation energies to 0.02 eV on average (0.7% of their mean size), and 99 levels to under 0.01 eV (0.3% of the gap). In 59 cases from across this kind, a search with three times the starts found an HSE06 state that was over 0.1 eV lower (4% of a typical gap) at 10 of 195 charges, by up to 0.85 eV, though at none in a Mo or W dichalcogenide.", "definitions": "A defect counts as named while its guests stay near their sites and no other atom leaves its own by most of a bond. Other defects of the same atoms, such as swaps, weren't searched in full. Charge transition levels are thermodynamic, between the lowest shapes and spins found at each charge, and include the weakly screened energy of charging a sheet in vacuum. Of the band gaps, only the screened hybrid's and G₀W₀'s have that energy too, so a level just beyond another method's edge (a negative depth) can be inside a free sheet's gap. The screened hybrid's depths can be a few tenths of an eV too large, as its gap is mostly wider than G₀W₀'s and lacks spin–orbit coupling. A substrate or a dielectric would narrow the gap, and make donors and acceptors shallower. A carrier spreads over the cell if its mean weight on the outer half of the atoms is over 60% of that on all. A charge that is only such a carrier isn't counted, and a method that doesn't hold a charge has no value for its levels. A defect that is positive at mid-gap acts as a donor, and one that is negative as an acceptor, while a neutral one may still be a deep trap. There two charges are given where a level lies within 0.1 eV, and a neutral defect's spread carrier counts as given up. The screening length is 2π times the in-plane polarisability. One-electron levels are Kohn–Sham eigenvalues above that method's valence band, aligned by the far atoms with no charge correction. They're among the ten bands on either side of the last filled one, less those that spread over the cell. Without spin or spin–orbit coupling each holds two electrons. HSE06's solid reservoirs have r²SCAN+rVV10's cells, which are scaled to its own minimum unless they hold layers, chains or molecules. In a limit that is rich in one of the host's elements, the monolayer sets the other's, and no further compound is considered. A method in which the monolayer is unstable against its elements has no such limits. Heights count from the bent sheet, and nearest atoms are in Å from the defect's middle, with z along the normal. Moments are Hirshfeld's. A small v is a vacancy.", "notes": ["HSE06 suits metals poorly, so its formation energies that rest on metallic Pd are less sure, though the levels don't rest on that. In HSE06, r²SCAN+rVV10 and rev-vdW-DF2 that metal has a cohesion of about 3.0, 4.4 and 4.0 eV an atom.", "In HSE06 and r²SCAN+rVV10 neutral Pd_i is metastable, since the same atoms are lower as another defect, which is described at the end. No barrier between them was calculated, and no other neutral value is of that form.", "Pd_i(+2) bends or strains the whole cell, so its energy depends on the cell's size.", "At the charge -1, HSE06 didn't hold a further electron at the defect.", "At the charge -2, r²SCAN+rVV10 didn't hold a further electron at the defect.", "This interstitial is highly metastable, and pushes one of the host's atoms off its site at only some charges. Each form is the lowest that stayed inside the sheet, so its levels and its stable and mid-gap charges may join different centres, and depend on which forms count.", "In the screened hybrid the charge +2 isn't listed as stable, since it's the lowest only at Fermi levels where the perfect sheet itself traps carriers, or within 0.05 eV of those."], "host_values": {"lattice_constants_Å": {"HSE06": [3.66], "r²SCAN+rVV10": [3.655], "rev-vdW-DF2": [3.683]}, "bonds_in_HSE06_Å": {"Sn–S": [2.56]}, "band_gap_eV": {"HSE06": 2.52, "screened hybrid": 3.58, "r²SCAN+rVV10": 1.95, "rev-vdW-DF2": 1.48, "r²SCAN+rVV10 with spin–orbit coupling": 1.96, "G₀W₀ from r²SCAN, on HSE06's structure": 3.38}, "valence_band_from_the_vacuum_eV": {"HSE06": -7.44, "screened hybrid": -8.03, "r²SCAN+rVV10": -7.11, "rev-vdW-DF2": -6.95, "r²SCAN+rVV10 with spin–orbit coupling": -7.11}, "static_screening_length_in_r²SCAN+rVV10_Å": 46.2, "carriers_trapped_by_the_perfect_sheet": {"about": "In the same cells and methods, the sheet with no defect was searched for a pair of holes or of electrons that traps itself, from joined atoms and broken bonds, and in HSE06 for a single carrier, from a few distortions. A positive depth means that they are lower trapped than in the band, and a negative one that the state is metastable. No barrier to trapping was calculated, and none of this was checked against a measurement.", "states": [{"carriers": "two holes", "structure_in_HSE06": "Of the host's atoms, these have drawn together: S–S from 3.66 to 2.11 Å. Of the host's atoms, these have drawn apart: S–Sn from 2.56 to 3.73 Å and S–Sn from 2.56 to 3.74 Å. The sheet bends by 0.2 Å across the cell.", "transition": "(+2/0)", "above_the_valence_band_eV": {"HSE06": 0.08, "screened hybrid": 0.51, "r²SCAN+rVV10": -0.37}}]}, "formation_energy_eV_per_formula_unit": {"HSE06": -1.36, "r²SCAN+rVV10": -1.38, "rev-vdW-DF2": -1.11}}, "formation_energy_when_neutral_eV": {"caution": "Some of these results are doubtful; see the notes after them.", "from fcc Pd": {"HSE06": 1.35, "r²SCAN+rVV10": 1.8, "rev-vdW-DF2": 1.48}, "notes_on_the_results": {"caution": ["At the charge 0 the same atoms were 1.0 eV lower as another defect, in HSE06, which isn't counted."]}}, "energy_released_as_the_free_neutral_atom_joins_the_sheet_eV": {"HSE06": 1.6, "r²SCAN+rVV10": 2.63, "rev-vdW-DF2": 2.55}, "charge_with_the_Fermi_level_at_mid_gap": {"HSE06": "0", "screened hybrid": "0", "r²SCAN+rVV10": "0", "rev-vdW-DF2": "0"}, "charges_stable_within_the_gap": {"HSE06": [1, 0], "screened hybrid": [1, 0]}, "charge_transition_levels": [{"transition": "(+2/+1)", "caution": "Some of these results are doubtful; see the notes after them.", "from_the_vacuum_eV": {"HSE06": -7.75, "screened hybrid": -7.91, "r²SCAN+rVV10": -7.7, "rev-vdW-DF2": -7.54, "r²SCAN+rVV10 with spin–orbit coupling": -7.7}, "above_the_valence_band_eV": {"HSE06": -0.31, "screened hybrid": 0.12, "r²SCAN+rVV10": -0.59, "rev-vdW-DF2": -0.6, "r²SCAN+rVV10 with spin–orbit coupling": -0.59}, "below_the_conduction_band_eV": {"HSE06": 2.83, "screened hybrid": 3.47, "r²SCAN+rVV10": 2.54, "rev-vdW-DF2": 2.08, "r²SCAN+rVV10 with spin–orbit coupling": 2.54}, "notes_on_the_results": {"caution": ["In HSE06 and the screened hybrid the perfect sheet's own level for trapped holes is deeper than this one or within 0.2 eV of it, so in this step the defect holds them little better, if at all. At the charge +2 the same atoms were 1.2 eV lower as another defect, in HSE06, which isn't counted. At the charge +1 the same atoms were 1.3 eV lower as another defect, in HSE06, which isn't counted."]}}, {"transition": "(+1/0)", "caution": "Some of these results are doubtful; see the notes after them.", "from_the_vacuum_eV": {"HSE06": -6.79, "screened hybrid": -6.83, "r²SCAN+rVV10": -6.72, "rev-vdW-DF2": -6.72, "r²SCAN+rVV10 with spin–orbit coupling": -6.71}, "above_the_valence_band_eV": {"HSE06": 0.66, "screened hybrid": 1.2, "r²SCAN+rVV10": 0.4, "rev-vdW-DF2": 0.23, "r²SCAN+rVV10 with spin–orbit coupling": 0.4}, "below_the_conduction_band_eV": {"HSE06": 1.87, "screened hybrid": 2.39, "r²SCAN+rVV10": 1.56, "rev-vdW-DF2": 1.26, "r²SCAN+rVV10 with spin–orbit coupling": 1.56}, "notes_on_the_results": {"caution": ["At the charge +1 the same atoms were 1.3 eV lower as another defect, in HSE06, which isn't counted. At the charge 0 the same atoms were 1.0 eV lower as another defect, in HSE06, which isn't counted."]}}], "agreement_of_the_methods": "HSE06, r²SCAN+rVV10 and rev-vdW-DF2 agree on the sign of the formation energy from the elements, and span 0.45 eV, or 25% of the largest. HSE06, screened hybrid, r²SCAN+rVV10 and rev-vdW-DF2 agree on its charge at mid-gap. From the vacuum, the 4 functionals' (+2/+1) levels span 0.37 eV, or 15% of HSE06's gap. From the vacuum, the 4 functionals' (+1/0) levels span 0.11 eV, or 4% of HSE06's gap.", "states": [{"charge": 2, "method": "HSE06", "net_spin_μB": 0, "structure": "One Sn lies 1.48 Å along the normal and 0.62 Å sideways from a site of Sn, with 4 S at 2.37 (×2), 2.46 and 2.60 Å and 1 Pd at 2.64 Å. From it, that site's other neighbours are 2 S at 3.99 Å. One Pd lies in the sheet's middle plane, with 3 S at 2.21 and 2.33 (×2) Å and 3 Sn at 2.64 and 2.85 (×2) Å. Of the host's atoms, these have drawn apart: S–Sn from 2.56 to 3.76 Å (×2). The sheet bends by 0.5 Å across the cell.", "Bader_charges_e": ["Sn +1.58", "Pd +0.05"], "one_electron_levels_in_the_gap_eV": {"HSE06": ["1.31: empty, 65% on S, 28% on Pd, 7% on Sn"], "r²SCAN+rVV10 with spin–orbit coupling": ["0.57 (×2): empty"]}, "charge_correction_eV": 2.45, "nearest_atoms": ["Sn 0.77 0.45 1.81", "Pd -1.01 -0.58 0.15", "S 1.85 1.07 -0.47", "S -1.30 -0.75 2.33", "S 0.18 -1.86 -1.39", "S -1.53 1.08 -1.39", "S 0.24 2.72 2.20", "S 2.48 -1.15 2.20", "Sn -1.62 -3.31 -0.40", "Sn -3.68 0.25 -0.41", "S -3.43 -1.98 -1.66", "Sn 4.02 0.17 0.52", "Sn 2.15 3.40 0.52", "Sn -1.63 3.31 0.15", "Sn 2.05 -3.06 0.15", "S 4.03 2.33 1.92", "S 0.09 -4.10 1.35", "S -3.50 2.13 1.35"]}, {"charge": 1, "method": "HSE06", "net_spin_μB": 1, "structure": "One Pd lies 0.32 Å from the sheet's middle plane, with 4 S at 2.30, 2.45 (×2) and 2.76 Å and 3 Sn at 2.54 and 2.62 (×2) Å. Of the host's atoms, these have drawn apart: S–Sn from 2.56 to 3.44 Å (×2) and S–Sn from 2.56 to 3.60 Å (×2). The sheet bends by 0.3 Å across the cell.", "largest_moments_μB": ["S 0.59", "Pd 0.22", "S 0.06", "S 0.06"], "Bader_charges_e": ["Pd -0.12"], "one_electron_levels_in_the_gap_eV": {"HSE06": ["0.11: up, filled, 76% on S, 18% on Pd, 6% on Sn", "0.21: up, filled, 81% on S, 12% on Pd, 7% on Sn", "0.03: down, filled, 83% on S, 10% on Pd, 7% on Sn", "0.08: down, filled, 88% on S, 7% on Sn, 5% on Pd", "0.17: down, filled, 73% on S, 20% on Pd, 6% on Sn", "1.60: down, empty, 76% on S, 18% on Pd, 7% on Sn"], "r²SCAN+rVV10 with spin–orbit coupling": ["0.05 (×2): filled", "0.14: filled", "0.18: filled", "0.25: filled", "0.92: empty"]}, "charge_correction_eV": 0.61, "nearest_atoms": ["Pd 0.00 0.00 -0.22", "S -0.16 -0.09 2.08", "S 1.59 -1.34 -1.52", "S -0.36 2.04 -1.53", "Sn 1.86 1.08 1.14", "Sn -0.24 -2.60 -0.27", "Sn -2.38 1.09 -0.27", "S -2.08 -1.20 -1.58", "S 3.19 1.84 -0.92"]}, {"charge": 0, "method": "HSE06", "net_spin_μB": 0, "structure": "One Pd lies 0.69 Å from the sheet's middle plane, in line with a site of S on the sheet's far side along the normal, with 4 S at 2.48, 2.50 (×2) and 2.52 Å and 3 Sn at 2.52 and 2.55 (×2) Å. Of the host's atoms, these have drawn apart: S–Sn from 2.56 to 3.06 Å, S–Sn from 2.56 to 3.33 Å, S–Sn from 2.56 to 3.40 Å and S–Sn from 2.56 to 3.56 Å. The sheet bends by 0.3 Å across the cell.", "Bader_charges_e": ["Pd -0.13"], "one_electron_levels_in_the_gap_eV": {"HSE06": ["0.05: filled, 87% on S, 7% on Sn, 6% on Pd", "0.16: filled, 85% on S, 8% on Sn, 7% on Pd", "0.35: filled, 80% on S, 13% on Pd, 7% on Sn", "0.53: filled, 80% on S, 13% on Pd, 8% on Sn", "0.58: filled, 70% on S, 23% on Pd, 7% on Sn"], "r²SCAN+rVV10 with spin–orbit coupling": ["0.09 (×2): filled", "0.19 (×2): filled", "0.41 (×2): filled", "0.56 (×4): filled"]}, "nearest_atoms": ["Pd 0.00 0.00 -0.65", "S 0.17 2.21 -1.74", "S -1.99 -1.32 -1.39", "S 2.01 -1.01 -1.75", "Sn 2.20 1.22 -0.42", "S -0.14 -0.18 1.87", "Sn -1.98 1.01 0.60", "Sn -0.14 -2.32 0.43"]}], "the_same_neutral_atoms_as_another_defect": {"lower_by_eV": {"HSE06": 1.03, "r²SCAN+rVV10": 1.0}, "method": "HSE06", "net_spin_μB": 0, "structure": "One Pd lies 0.35 Å beyond the sheet's outer plane of atoms, in line with a site of Sn along the normal, with 3 S at 2.36 Å and 1 Sn at 2.45 Å. Of the host's atoms, these have drawn apart: S–Sn from 2.56 to 3.24 Å (×3)."}, "run_times": ["r²SCAN+rVV10 single point in our DFT code (36 atoms): 12 s on 4 vCPUs (AMD EPYC).", "r²SCAN+rVV10 rough relaxations of the search, up to eight in turn, in our DFT code, 20 runs (37 atoms): 70 to 938 s each on 4 vCPUs (AMD EPYC 9755).", "relaxations with a learned potential, and not DFT (37 atoms): 4 s on one shared H100.", "r²SCAN+rVV10 single point in our DFT code, 5 runs (108 to 109 atoms): 27 to 153 s each on 16 vCPUs (AMD EPYC, AMD EPYC 9755).", "r²SCAN+rVV10 relaxation in our DFT code, 7 runs (109 atoms): 110 to 353 s each on 16 vCPUs (AMD EPYC 9755, Intel Xeon 6975P-C, Intel Xeon Platinum 8488C).", "HSE06 single point in our DFT code (108 atoms): 14 s on one H100.", "HSE06 relaxation in our DFT code, 9 runs (109 atoms): 13 to 42 s each on one H100.", "r²SCAN+rVV10 search for a lower electronic state in our DFT code, 4 runs (109 atoms): 227 to 624 s each on 16 vCPUs (AMD EPYC 9755, Intel Xeon 6975P-C).", "HSE06 search for a lower electronic state in our DFT code, 4 runs (109 atoms): 31 to 36 s each on one H100.", "screened hybrid single point in our DFT code (108 atoms): 26 s on one H200.", "screened hybrid single point with a search for a lower electronic state in our DFT code, 3 runs (109 atoms): 36 to 83 s each on one H100.", "rev-vdW-DF2 single point in our DFT code (108 atoms): 23 s on 16 vCPUs (AMD EPYC).", "rev-vdW-DF2 relaxation with a search for a lower electronic state in our DFT code, 3 runs (109 atoms): 158 to 303 s each on 16 vCPUs (AMD EPYC 9755).", "r²SCAN+rVV10 spin–orbit single point in our DFT code (108 atoms): 13 s on one H200.", "r²SCAN+rVV10 spin–orbit single point with a search for a lower electronic state in our DFT code, 3 runs (109 atoms): 17 to 26 s each on one H100."]}